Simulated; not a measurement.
{"property": "adsorption energy beyond DFT", "adsorbate": "ZnEt2", "adsorbate_name": "diethylzinc", "adsorbate_formula": "C4H10Zn", "surface": "bare anatase TiO₂(101)", "series": ["Adsorption of ZnEt2 on bare oxides, changing the oxide", "Adsorption of ZnEt2 on bare TiO₂ and SrTiO₃, changing the form and face"], "definition": "The energy of the slab with one adsorbate, less those of the relaxed clean slab and the free adsorbate, so that a negative one means binding. It has no zero-point, thermal or spin–orbit term.", "slab": "The slab was cut from the bulk crystal, with 4 corrugated layers, of which the lowest is held. Its back is bare and relaxed. Its pattern was then repeated in a wider cell. Its cell has 160 O and 80 Ti, and one adsorbate on one side, which is 0.52 per nm².", "structures": "A value beyond DFT is from single points on r²SCAN+rVV10's lattice and structures, and not at its own minimum. The structure with the adsorbate is the lowest found in which it stays whole, from poses that learned potentials proposed. Its Zn is bonded to 1 O of the surface; 1 of its C is bonded to 1 Ti of the surface.", "methods": {"RPA": "Exact exchange and the RPA's correlation on PBEsol's orbitals, with PAW, cutoffs of 570 eV for the orbitals and 200 eV for the response, and the DFT code's own corrections for that cutoff and for the mesh. It takes the whole slab, without spin, in a cell 28 Å high, with the Γ point, and the free adsorbate in a box. rSE adds renormalised single excitations.", "the functionals": "Plane-wave PAW DFT, with a dipole correction and Gaussian smearing of 0.01 eV, extrapolated to none. r²SCAN+rVV10 relaxed the slabs at a cutoff of 570 eV with the Γ point. rev-vdW-DF2, RPBE-D3, HSE06-D3 and ωB97M-V are self-consistent single points on those structures, at 510 eV (570 for ωB97M-V). D3 is the dftd3 library's, with zero damping for RPBE and Becke–Johnson damping for HSE06. The free adsorbate is in a box, at Γ, relaxed from a conformer that the learned potential OrbMol chose. The DFT code's cutoffs are the middle of a smooth edge, and its single points have its search for lower electronic states. The slab's runs have no spin, and that with the adsorbate was tested for a magnetic state."}, "known_errors": {"beyond DFT": "This sort of face and adsorbate is unchecked against measurements. Against 13 measured energies of small molecules on bare TiO₂, RPA+rSE erred by 0.23 eV (29%) on average, nearly all by binding too strongly, which missed our marks; RPA erred by 0.06 eV (8%) on average, which met our marks; r²SCAN+rVV10 erred by 0.14 eV (18%) in the same cases. rSE can overshoot in bonds to a metal with an empty d shell. In 76 adsorptions on covalent faces, mostly weak ones (with a median of 0.4 eV), correcting a cluster to CCSD(T) moved RPA+rSE by 0.03 eV (6%) on average, and the RPA alone lay 0.09 eV (17%) from the result. In tests of convergence alone, a finer mesh or a higher response cutoff moved the RPA by 0.01 eV (1%) on average.", "the functionals": "Against 25 measured energies of small molecules on bare MgO, TiO₂ and ZnO, r²SCAN+rVV10 passed our check. It missed them by 0.12 eV on average (20% of their mean), always binding too strongly, and changes between like cases by 0.08 eV (23%). The other methods' errors in the energies were 9% in rev-vdW-DF2, 17% in RPBE-D3, 24% in HSE06-D3 and 19% in ωB97M-V. None of those adsorbates had Zn, so this case counts as unchecked. In 76 adsorptions of molecules on silicon and, less often, its oxide and nitride, mostly weak ones, the mean differences from our values corrected to CCSD(T) were 8% (0.05 eV) for r²SCAN+rVV10, 10% for rev-vdW-DF2, 12% for ωB97M-V, 15% for RPBE-D3 and 17% for HSE06-D3. In 70 random cases, two searches that were at least as thorough as this one differed by over 0.05 eV in five (by up to 1.2 eV, or about 50%), and in a sixth only one of them found a minimum with the molecule whole. So a lower structure is missed in a few per cent or more. In 25 cases, 1.3 to 2 times the area moved the energy by 0.02 eV on average (1%), and 0.19 at most. In 27 cases on nine crystalline faces, a slab half as thick again moved it by 0.01 eV on average (1%) and 0.08 at most, but on rutile TiO₂(110) the thickness moved it by up to 0.3 eV (12%)."}, "doubts": ["Some of these results are doubtful; see the notes after them."], "adsorption_energy_eV": {"RPA+rSE": -1.32, "RPA": -0.69, "r²SCAN+rVV10": -1.02, "rev-vdW-DF2": -0.67, "RPBE-D3": -0.74, "HSE06-D3": -1.09, "ωB97M-V": -0.93}, "agreement": "All the methods agree on the sign.", "parts_of_RPA+rSE_eV": {"without_correlation": 0.75, "RPA_correlation": -1.44, "single_excitations": -0.63}, "structure": {"about": "In Å, from the slab's nearest atom, with z along the outward normal.", "cell_ang": [[15.273, 0.0, 0.0], [-6.36, 12.664, 0.0], [0.0, 0.0, 37.0]], "adsorbate": ["Zn -1.07 0.02 1.78", "C -0.76 -2.71 2.49", "C -1.75 -1.87 1.68", "H -1.13 -3.73 2.65", "H 0.21 -2.79 1.99", "H -0.57 -2.28 3.47", "H -2.68 -1.73 2.24", "H -2.13 -2.49 0.84", "C 0.09 2.70 2.09", "C -0.72 1.62 2.82", "H -0.48 3.05 1.22", "H 0.27 3.58 2.72", "H 1.06 2.33 1.76", "H -0.19 1.32 3.73", "H -1.68 2.03 3.15"], "nearest_atoms_of_the_slab": ["O 0.00 0.00 0.00", "Ti -1.16 -1.28 -0.77", "O -2.43 -2.67 -1.49", "O -0.85 4.71 -0.70", "O -0.07 -2.90 -0.70", "Ti 0.90 3.81 -0.87", "O 1.98 2.18 -0.72", "O -2.85 2.45 -0.04", "O -0.41 2.37 -1.45", "O -2.89 -0.34 -0.71", "O -2.11 -5.10 -0.05", "O -4.88 -2.59 -0.05", "Ti -1.30 -4.25 -1.48", "Ti -2.07 3.34 -1.45", "Ti -4.11 -1.71 -1.47", "O 2.72 -2.60 -0.03", "O 1.97 5.01 -0.01", "Ti 1.67 -3.79 -0.91", "Ti 0.74 0.82 -1.48"]}, "notes_on_the_results": {"doubts": ["Single excitations make 45% or more of RPA+rSE's value, and in such cases it has mostly bound more strongly than CCSD(T), by about a quarter."]}, "run_times": ["the RPA on PBEsol's orbitals, in the DFT code, 2 runs (240 to 255 atoms): 258 to 278 s each on one H200.", "the RPA on PBEsol's orbitals, for the free adsorbate, in the DFT code (15 atoms): 88 s on one H200."]}